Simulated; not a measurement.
{"formula": "LaNb4O6", "space_group": "P4/mmm", "property": "Bader charges", "method": {"name": "r²SCAN, with Bader's analysis of the density", "program": "our DFT code", "known_error": "In our tests on over 100 crystals, our DFT code's and VASP's mean charges of an element differed by 0.01 e in the median, and by about 0.3 e at most, in perchlorates, where our DFT code's match a calculation with all the electrons."}, "notes": ["Sites are numbered by element in the order of the structure's list, and are given only where an element's atoms differ by 0.05 e or more.", "A Bader charge is not an oxidation state: in a salt it's usually smaller, and in an alloy it also counts how the atoms share the space.", "Our own script averages the atoms' charges, and gives any maximum of the density on a bond between two like atoms of a non-metal or metalloid to those atoms.", "Electrons between the atoms, as in an electride, count as an atom's unless the density has a maximum there."], "values": {"mean_charges_e": {"La": 2.16, "Nb": 1.46, "O": -1.34}, "charges_of_unlike_sites_e": {"Nb1": 1.18, "Nb2": 1.75}, "mean_basin_volumes_Å3": {"La": 19.3, "Nb": 12.5, "O": 11.8}}, "structure": {"cell": {"a": 4.191, "c": 7.961}, "sites": [["La", "1a", 0, 0, 0], ["Nb", "2e", 0, 0.5, 0.5], ["Nb", "2h", 0.5, 0.5, 0.2558], ["O", "1b", 0, 0, 0.5], ["O", "1c", 0.5, 0.5, 0], ["O", "4i", 0, 0.5, 0.2278]], "relaxed_in": "r²SCAN", "starting_structure": "a calculated one, made by putting other elements into a structure from the Materials Project or the Crystallography Open Database and relaxing it with the learned potential PET-OMat"}, "ground_state": {"method": "r²SCAN", "program": "our DFT code", "energy_above_hull_meV_per_atom": 81, "magnetic_order": "none"}, "run_times": {"this_property": ["Our DFT code, r²SCAN single point with Bader charges (11 atoms, 648 k-points): 20 s on 4 vCPUs (AMD EPYC)."]}}